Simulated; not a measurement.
{"subject": "ZnO with H on 6.25% of the O sites (2.6×10²¹ cm⁻³)", "series": ["Dopants on 6.25% of the O sites of ZnO (2.6×10²¹ cm⁻³)", "H on O in ZnO"], "host": {"name": "ZnO", "space_group": "P6_3mc", "conventional_vectors_ang": {"a": [3.235, 0.0, 0.0], "b": [-1.618, 2.802, 0.0], "c": [0.0, 0.0, 5.212]}, "about": "Its lattice was relaxed beforehand in our DFT code, with r²SCAN.", "conduction_edge_at": "Γ", "valence_edge_at": "Γ"}, "cell": {"about": "One neutral dopant in a periodic cell with the undoped lattice, so the dopants form an ordered array, all of them substitutional, with no pairs, clusters or compensating defects. It doesn't show whether so much can be dissolved, or how much of it would be active in a real sample. In particular, one neutral dopant can't form a negative DX centre by taking another's electron.", "formula": "Zn16O15H", "nearest_dopants_apart_ang": 6.5, "vectors_ang": [[6.471, 0.0, 0.0], [3.235, 5.604, 0.0], [0.0, 0.0, 10.423]]}, "structure": {"method": "r²SCAN in VASP 6.6.1 (our patched build), on a k-mesh of 4×4×4, shifted off Γ, with our own optimiser. PBEsol first relaxed 6 starts with no symmetry in a cell of 72 atoms: the dopant on its site, with its neighbours moved out or in, with a bond broken in either of two ways, and shaken. r²SCAN then relaxed the lowest few there, each with the symmetry that it nearly had, and the best once more with no symmetry and a bond stretched. The lowest, and up to three others that might be lower at this concentration, were then relaxed in this cell. A form with less symmetry is taken only if it's lower by about 0.03 eV. In r²SCAN, a dopant whose valence differs from the replaced atom's began with a moment, and unless one is given lost it, or was lower without it. A hybrid's own relaxation, which wasn't run, might trap a carrier that this leaves free.", "site": "O site, beside 4 Zn", "point_group": "3m", "keeps_the_site's_symmetry": true, "dopant's_move_ang": 0.0, "bonds_ang": ["Zn 2.007", "Zn 2.007", "Zn 2.007", "Zn 2.037"], "the_replaced_atom's_bonds_ang": ["Zn 1.971", "Zn 1.971", "Zn 1.971", "Zn 1.978"], "atoms_near_the_dopant_ang": ["H 0.000 0.000 0.000", "Zn -1.651 -0.953 0.625", "Zn 0.000 1.907 0.625", "Zn 1.651 -0.953 0.625", "Zn 0.000 0.000 -2.037", "O -1.605 -0.927 2.563", "O 0.000 1.854 2.563", "O 1.605 -0.927 2.563", "O -1.608 -0.928 -2.568", "O 0.000 1.856 -2.568", "O 1.608 -0.928 -2.568", "O 1.621 2.800 -0.012", "O 3.235 0.004 -0.012", "O -1.622 2.800 -0.012"], "other_forms": [{"energy_over_it_eV": 0.0, "site": "O site, beside 4 Zn", "point_group": "m", "keeps_the_site's_symmetry": false, "dopant's_move_ang": 0.05, "bonds_ang": ["Zn 1.940", "Zn 1.940", "Zn 2.076", "Zn 2.122"]}], "notes": ["Another site or form lies close, and the other methods might prefer it."]}, "lattice_strain": {"method": "r²SCAN in VASP 6.6.1 (our patched build): the doped cell's stress, less the undoped cell's and corrected for the plane waves' cutoff and the forces left on its atoms, over the host's stiffness. This is the strain that would free the cell, to first order, averaged over the dopant's orientations. It includes the free carriers' own effect. The bands below are at the undoped lattice, and the gap's further change is the undoped host's under this strain, in r²SCAN.", "known_error": "Against measured lattices, for 17 dopants in Si, Ge, diamond, GaAs, GaSb and two oxides, the median error in the strain over the dopants' density was 0.25 Å³, or 9%, with every sign right, which passed our check. In those oxides, Nb's in SrTiO₃ was 1% too large, and Sn's in In₂O₃ 37% too small. It has no layered host.", "mean_linear_strain_percent": 0.175, "by_axis_percent": {"across c": 0.151, "along c": 0.223}, "linear_strain_over_the_dopants'_density_ang3": 0.66, "gap's_further_change_eV": -0.009}, "bands": {"method": "Each method is a self-consistent run in VASP 6.6.1 (our patched build) on the structure above, with a Gaussian smearing of 0.08 eV and no spin–orbit coupling. Our own script unfolds its orbitals by projecting them on the host's Bloch states. A doped cell's band edge is where most of the weight of the host's edge state has gone, so the dopant's own states may lie in the gap beyond it. Where the dopant splits degenerate states, an edge or valley is the mean of those that fold onto one k-point of the cell. Changes are from the same cell with no dopant, and an edge's own shift is against the mean potential at the cores of the host's atoms beyond the dopant's neighbours. A share on an atom is that of the weight within all the atoms' spheres. Carriers count as free where over half of their orbital (or 35%, if that gives a whole number of them) lies on the host's few states nearest the edge, or nearly all on its nearest dozen, and the edge itself holds some. Two filled orbitals that share one such state evenly count as one. The plane waves reach 430 eV, with the PAW files H_GW, O_GW and Zn_GW. The undoped host's Fermi surface for that many carriers comes from fine k-meshes of its primitive cell, in the same method, at 0 K, and gives the rigid bands' values. The unfolded band's shift and slope at one pair of k-points then give the values with the dopant, and those with the same carriers in a uniform background in its place. Those points lie away from the array's Bragg planes, on HSE06's surface for the nearest of 0.5, 1, 2 or 3 carriers in the cell. An ordered array also slows an orbital just by mixing in the host's states that it folds nearby, as a random alloy wouldn't. So the slope is divided by that which the same mixture of up to 14 of the nearest would have in the rigid bands. The Fermi level and the edges keep the array's repulsion between those states, except among nearly level ones, whose mean is taken. The optical mass is ne²/ε₀ωp², with ωp unscreened, so a measured plasma edge lies lower by about √ε∞. It has no enhancement by phonons. None of these functionals has the carriers' dynamical screening, which narrows a real doped crystal's gap, and only the hybrid has part of their exchange. The absorption edge is the lowest vertical transition that the carriers don't block, whether or not it's allowed, with no excitons or band tails. The band that holds no carriers is taken to shift as its edge does. The array folds host states near the conduction edge onto each other, and the dopant's self-consistent potential mixes them. The scattering potential is the root-mean-square matrix element between those that first become nearly level, about 1.05 eV from the edge and 0.60 Å⁻¹ apart, times the cell's volume. Where a second band is nearly level at the same wavevector, the mean includes the element with it too, which may be zero by symmetry. In the Born approximation the rate of scattering between them goes as its square. It isn't a mobility, and says nothing of scattering between other states. It's left out where the dopant mixes them strongly with further levels.", "known_error": "The masses missed our check against measured plasma energies: for 10 pairs of host and dopant, HSE06's median error was 32%, and the meta-GGAs' 19 to 34%. In HSE06, Mo in In₂O₃ got no mass, and counts as a miss. P in Ge was within 1%, Sn in In₂O₃ about 10% too light, C in GaAs 45% too heavy, and Nb in SrTiO₃ 65% too light. Two labs' masses for Al in ZnO themselves differ by a factor of 1.8. The rise of the absorption edge, or of the Fermi level over the valence edge, missed our check: for 10 donors in oxides and GaN, HSE06's was always above the measured one, by a median of 0.24 eV, or 82%, and the meta-GGAs' by 0.23 to 0.29 eV. It had the right order in 39 of the 41 pairs of one lab's samples that differ by over 0.05 eV. The gap's narrowing by carriers missed our check: for Si in β-Ga₂O₃ and Zn in GaAs, HSE06 gave only about 12% of that inferred from measurements, and the meta-GGAs about 5%. In our tests on F in ZnO and Al in Si, a cutoff of 620 eV with finer grids moved the meta-GGAs' change of gap, Fermi level and mass by at most 1%. For Al in 54 atoms of Si, a finer k-mesh moved HSE06's by 3%, 1% and under 1%. The array's shape matters. For 147 dopants in two shapes of cell, scaled to one concentration, r²SCAN's change of gap differed by a median of 0.012 eV (28% of it), and for one in ten by over 0.04 eV, or more than its own size. Between two shapes of cell, for 120 donors and acceptors in r²SCAN, the dopant's effect on the Fermi level differed by a median of 0.006 eV (2% of its depth), and for one in ten by over 0.04 eV (9%). Its effect on the mass differed by under 4% of the mass for nine in ten.", "HSE06, a screened hybrid": {"k_mesh": "3×3×3, through Γ", "spin": "It was run without spin.", "outcome": "Each dopant gives 1 free electron to the host's conduction band, or 2.6×10²¹ cm⁻³.", "undoped_gap_eV": 2.514, "gap_change_eV": 0.25, "conduction_edge": {"shift_eV": 0.183, "weight_kept_percent": 91, "on_the_dopant_percent": 4.2}, "valence_edge": {"shift_eV": -0.067, "weight_kept_percent": 79, "on_the_dopant_percent": 0.0}, "free_electrons": {"with_the_dopant": {"fermi_level_above_the_conduction_edge_eV": 1.17, "fermi_level_above_the_valence_edge_eV": 3.934, "absorption_edge's_rise_eV": 1.655, "optical_mass_in_electron_masses": 1.01, "unscreened_plasma_energy_eV": 1.9}, "undoped_in_a_uniform_background": {"gap_change_eV": -0.273, "fermi_level_above_the_conduction_edge_eV": 1.854, "absorption_edge's_rise_eV": 1.816, "optical_mass_in_electron_masses": 0.53, "unscreened_plasma_energy_eV": 2.62}, "undoped_with_rigid_bands": {"fermi_level_above_the_conduction_edge_eV": 1.76, "absorption_edge's_rise_eV": 1.995, "optical_mass_in_electron_masses": 0.55, "optical_mass_by_axis": {"across c": 0.557, "along c": 0.537}, "unscreened_plasma_energy_eV": 2.57, "states_at_the_fermi_level_per_eV_cm3": 3.1e+21}}, "band_at_the_fermi_surface": {"slope_over_the_undoped_band's": 0.55, "with_only_the_seven_nearest_put_down_to_the_array": 0.53, "with_the_array's_own_slowing": 0.43, "weight_kept_percent": 61, "on_the_dopant_percent": 2.1, "mostly_in_its_shell": "s", "on_the_replaced_atom_when_undoped_percent": 3.6}, "scattering_potential_for_electrons_eV_ang3": 170.0, "notes": ["The dopant's effect on the Fermi level's depth is uncertain. Against the uniform background it's -0.68 eV by the sampled k-points, but -0.62 eV by the two cells' own k-meshes, of a depth of 1.17 eV.", "The mass with the dopant is rough, and may change much with the cell, since the band keeps only 61% of its weight at the sampled k-points."]}, "r²SCAN, a meta-GGA": {"k_mesh": "6×6×6, shifted off Γ", "spin": "It was run without spin.", "outcome": "Each dopant gives 1 free electron to the host's conduction band, or 2.6×10²¹ cm⁻³.", "undoped_gap_eV": 1.232, "gap_change_eV": 0.418, "conduction_edge": {"shift_eV": 0.37, "weight_kept_percent": 90, "on_the_dopant_percent": 4.5}, "valence_edge": {"shift_eV": -0.048, "weight_kept_percent": 77, "on_the_dopant_percent": 0.0, "split_between": [{"shift_eV": -0.563, "weight_percent": 8}, {"shift_eV": -0.048, "weight_percent": 77}]}, "free_electrons": {"with_the_dopant": {"fermi_level_above_the_conduction_edge_eV": 1.122, "fermi_level_above_the_valence_edge_eV": 2.772, "absorption_edge's_rise_eV": 1.765, "optical_mass_in_electron_masses": 1.14, "unscreened_plasma_energy_eV": 1.79}, "undoped_in_a_uniform_background": {"gap_change_eV": -0.057, "fermi_level_above_the_conduction_edge_eV": 1.785, "absorption_edge's_rise_eV": 1.954, "optical_mass_in_electron_masses": 0.583, "unscreened_plasma_energy_eV": 2.5}, "undoped_with_rigid_bands": {"fermi_level_above_the_conduction_edge_eV": 1.769, "absorption_edge's_rise_eV": 1.994, "optical_mass_in_electron_masses": 0.584, "optical_mass_by_axis": {"across c": 0.592, "along c": 0.57}, "unscreened_plasma_energy_eV": 2.5, "states_at_the_fermi_level_per_eV_cm3": 3.3e+21}, "rigid_bands'_change_with_spin_orbit_coupling": {"fermi_level's_depth_eV": 0.0, "optical_mass_percent": 0}}, "band_at_the_fermi_surface": {"slope_over_the_undoped_band's": 0.51, "with_only_the_seven_nearest_put_down_to_the_array": 0.5, "with_the_array's_own_slowing": 0.4, "weight_kept_percent": 59, "on_the_dopant_percent": 2.1, "mostly_in_its_shell": "s", "on_the_replaced_atom_when_undoped_percent": 3.7}, "scattering_potential_for_electrons_eV_ang3": 160.0, "notes": ["The dopant's effect on the Fermi level's depth is uncertain. Against the uniform background it's -0.66 eV by the sampled k-points, but -0.58 eV by the two cells' own k-meshes, of a depth of 1.12 eV.", "The mass with the dopant is rough, and may change much with the cell, since the band keeps only 59% of its weight at the sampled k-points."]}, "TASK, a meta-GGA made for band gaps": {"k_mesh": "6×6×6, shifted off Γ", "spin": "It was run without spin.", "outcome": "Each dopant gives 1 free electron to the host's conduction band, or 2.6×10²¹ cm⁻³.", "undoped_gap_eV": 2.068, "gap_change_eV": 0.316, "conduction_edge": {"shift_eV": 0.272, "weight_kept_percent": 92, "on_the_dopant_percent": 4.1}, "valence_edge": {"shift_eV": -0.044, "weight_kept_percent": 78, "on_the_dopant_percent": 0.0, "split_between": [{"shift_eV": -0.576, "weight_percent": 7}, {"shift_eV": -0.044, "weight_percent": 77}]}, "free_electrons": {"with_the_dopant": {"fermi_level_above_the_conduction_edge_eV": 1.054, "fermi_level_above_the_valence_edge_eV": 3.437, "absorption_edge's_rise_eV": 1.601, "optical_mass_in_electron_masses": 1.19, "unscreened_plasma_energy_eV": 1.75}, "undoped_in_a_uniform_background": {"gap_change_eV": -0.145, "fermi_level_above_the_conduction_edge_eV": 1.741, "absorption_edge's_rise_eV": 1.827, "optical_mass_in_electron_masses": 0.556, "unscreened_plasma_energy_eV": 2.56}, "undoped_with_rigid_bands": {"fermi_level_above_the_conduction_edge_eV": 1.711, "absorption_edge's_rise_eV": 1.943, "optical_mass_in_electron_masses": 0.559, "optical_mass_by_axis": {"across c": 0.567, "along c": 0.545}, "unscreened_plasma_energy_eV": 2.55, "states_at_the_fermi_level_per_eV_cm3": 3.2e+21}}, "band_at_the_fermi_surface": {"slope_over_the_undoped_band's": 0.47, "with_only_the_seven_nearest_put_down_to_the_array": 0.46, "with_the_array's_own_slowing": 0.36, "weight_kept_percent": 57, "on_the_dopant_percent": 2.2, "mostly_in_its_shell": "s", "on_the_replaced_atom_when_undoped_percent": 3.6}, "scattering_potential_for_electrons_eV_ang3": 170.0, "notes": ["The dopant's effect on the Fermi level's depth is uncertain. Against the uniform background it's -0.69 eV by the sampled k-points, but -0.60 eV by the two cells' own k-meshes, of a depth of 1.05 eV.", "The mass with the dopant is rough, and may change much with the cell, since the band keeps only 57% of its weight at the sampled k-points."]}, "LAK, a meta-GGA made for gaps and bonding": {"k_mesh": "6×6×6, shifted off Γ", "spin": "It was run without spin.", "outcome": "Each dopant gives 1 free electron to the host's conduction band, or 2.6×10²¹ cm⁻³.", "undoped_gap_eV": 1.464, "gap_change_eV": 0.415, "conduction_edge": {"shift_eV": 0.368, "weight_kept_percent": 91, "on_the_dopant_percent": 4.3}, "valence_edge": {"shift_eV": -0.047, "weight_kept_percent": 77, "on_the_dopant_percent": 0.0, "split_between": [{"shift_eV": -0.562, "weight_percent": 8}, {"shift_eV": -0.047, "weight_percent": 76}]}, "free_electrons": {"with_the_dopant": {"fermi_level_above_the_conduction_edge_eV": 1.095, "fermi_level_above_the_valence_edge_eV": 2.975, "absorption_edge's_rise_eV": 1.735, "optical_mass_in_electron_masses": 1.15, "unscreened_plasma_energy_eV": 1.78}, "undoped_in_a_uniform_background": {"gap_change_eV": -0.026, "fermi_level_above_the_conduction_edge_eV": 1.746, "absorption_edge's_rise_eV": 1.945, "optical_mass_in_electron_masses": 0.578, "unscreened_plasma_energy_eV": 2.51}, "undoped_with_rigid_bands": {"fermi_level_above_the_conduction_edge_eV": 1.737, "absorption_edge's_rise_eV": 1.962, "optical_mass_in_electron_masses": 0.579, "optical_mass_by_axis": {"across c": 0.585, "along c": 0.567}, "unscreened_plasma_energy_eV": 2.51, "states_at_the_fermi_level_per_eV_cm3": 3.3e+21}}, "band_at_the_fermi_surface": {"slope_over_the_undoped_band's": 0.51, "with_only_the_seven_nearest_put_down_to_the_array": 0.49, "with_the_array's_own_slowing": 0.4, "weight_kept_percent": 59, "on_the_dopant_percent": 2.1, "mostly_in_its_shell": "s", "on_the_replaced_atom_when_undoped_percent": 3.5}, "scattering_potential_for_electrons_eV_ang3": 160.0, "notes": ["The dopant's effect on the Fermi level's depth is uncertain. Against the uniform background it's -0.65 eV by the sampled k-points, but -0.56 eV by the two cells' own k-meshes, of a depth of 1.10 eV.", "The mass with the dopant is rough, and may change much with the cell, since the band keeps only 59% of its weight at the sampled k-points."]}, "agreement": "The methods agree on the number of free carriers. At the undoped lattice the gap widens in HSE06, r²SCAN, TASK and LAK. Against the rigid bands', the optical mass rises in HSE06, r²SCAN, TASK and LAK."}, "run_times": ["PBEsol relaxation of a doped cell in VASP, 6 runs (72 atoms): 440 to 917 s each on 8 vCPUs (AMD EPYC, Intel Xeon).", "r²SCAN relaxation of a doped cell in VASP, 4 runs (72 atoms): 1,874 to 3,798 s each on 32 vCPUs (AMD EPYC, Intel Xeon).", "r²SCAN relaxation of a doped cell in VASP, 2 runs (32 atoms): 509 to 1,664 s each on 16 vCPUs (AMD EPYC, Intel Xeon).", "r²SCAN bands of the doped cell in VASP (32 atoms): 591 s on 16 vCPUs (Intel Xeon).", "r²SCAN stress of the doped cell in VASP (32 atoms): 634 s on 16 vCPUs (AMD EPYC).", "r²SCAN stress of the undoped cell in VASP (32 atoms): 1,227 s on 16 vCPUs (AMD EPYC).", "r²SCAN bands of the undoped cell in VASP (32 atoms): 494 s on 16 vCPUs (AMD EPYC).", "r²SCAN bands of the undoped cell with carriers in a uniform background in VASP (32 atoms): 445 s on 16 vCPUs (AMD EPYC).", "TASK bands of the doped cell in VASP (32 atoms): 789 s on 16 vCPUs (AMD EPYC).", "TASK bands of the undoped cell in VASP (32 atoms): 482 s on 16 vCPUs (AMD EPYC).", "TASK bands of the undoped cell with carriers in a uniform background in VASP (32 atoms): 405 s on 16 vCPUs (Intel Xeon).", "LAK bands of the doped cell in VASP (32 atoms): 491 s on 16 vCPUs (AMD EPYC).", "LAK bands of the undoped cell in VASP (32 atoms): 256 s on 16 vCPUs (AMD EPYC).", "LAK bands of the undoped cell with carriers in a uniform background in VASP (32 atoms): 278 s on 16 vCPUs (AMD EPYC).", "HSE06 bands of the doped cell in VASP (32 atoms): 1,676 s on 32 vCPUs (Intel Xeon).", "HSE06 bands of the undoped cell in VASP (32 atoms): 2,194 s on 32 vCPUs (Intel Xeon).", "HSE06 bands of the undoped cell with carriers in a uniform background in VASP (32 atoms): 1,983 s on 32 vCPUs (AMD EPYC)."]}